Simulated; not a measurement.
{"formula": "CaMg3Cu2", "space_group": "P6/mmm", "property": "relaxed structure and formation energy", "method": {"name": "r²SCAN", "program": "dft", "known_error": "On alloys and other crystals with few anions or none in our tests, it missed measured formation enthalpies by 0.05 eV per atom and volumes by 1.5% on average. Its competing phases and elements may have used any of our builds. Put on one zero, their energies agreed within 0.13 meV per atom in nine of ten, but about one magnetic run in fifty ended in another state."}, "notes": ["A learned potential took the relaxation's first steps, and DFT finished it. No distortion of lower symmetry was looked for, except any that an order of spins or orbitals brings, so the crystal may be unstable against one.", "The hull is built from a list of measured and predicted phases of these elements, in the same method. Most of those were relaxed by a learned potential and then loosely by DFT, which in a few left the potential's cell as it was.", "In our tests the cohesive energies of 22 transition metals missed by 0.4 eV per atom on average, and a compound carries its elements' errors in proportion.", "The states at the Fermi level are averaged over about 0.1 eV.", "A label such as Ca1 counts that element's sites, in the structure's order.", "The formation energy is relative to fcc Ca, hcp Mg and fcc Cu.", "Our list of phases has no other structure of this formula, so none was compared."], "structure": {"cell": {"a": 9.839, "c": 4.425}, "sites": [["Ca", "1a", 0, 0, 0], ["Ca", "2d", "1/3", "2/3", 0.5], ["Mg", "3f", 0.5, 0, 0], ["Mg", "6k", 0.2977, 0, 0.5], ["Cu", "6l", 0.1794, 0.3588, 0]], "relaxed_in": "r²SCAN", "before_relaxation": {"source": "a calculated one from the Alexandria database", "space_group": "P6/mmm", "cell": {"a": 9.926, "c": 4.422}, "sites": [["Ca", "1a", 0, 0, 0], ["Ca", "2d", "1/3", "2/3", 0.5], ["Mg", "3f", 0.5, 0, 0], ["Mg", "6k", 0.2971, 0, 0.5], ["Cu", "6l", 0.1815, 0.363, 0]]}}, "values": {"formation_energy_eV_per_atom": -0.07, "energy_above_hull_meV_per_atom": 59, "cohesive_energy_eV_per_atom": 2.57, "band_gap_eV": 0.0, "states_at_fermi_level_per_eV_per_atom": 0.46, "unenhanced_sommerfeld_coefficient_mJ_per_K2_per_mol_of_atoms": 1.08, "density_g_per_cm3": 3.22, "volume_Å3_per_atom": 20.61, "magnetic_order": "none", "dimensions_of_bonding": 3, "is_polar": false, "nearest_neighbours_Å": {"Mg–Cu": 2.7, "Ca–Cu": 3.06}, "neighbours": {"Ca1": "6 Cu at 3.06 Å and 12 Mg at 3.67 Å", "Ca2": "6 Cu at 3.43 Å and 12 Mg (6 at 3.47 and 6 at 3.60 Å)", "Mg1": "4 Cu at 2.74 Å, 4 Mg at 2.98 Å and 4 Ca at 3.60 Å", "Mg2": "4 Cu at 2.70 Å, 4 Mg (2 at 2.93 and 2 at 2.98 Å) and 4 Ca (2 at 3.47 and 2 at 3.67 Å)", "Cu": "6 Mg (4 at 2.70 and 2 at 2.74 Å), 2 Cu at 3.06 Å and 3 Ca (1 at 3.06 and 2 at 3.43 Å)"}, "lowest_mixture_of_other_formulas": [{"formula": "CaMg2", "space_group": "P6_3/mmc", "share_of_atoms": 0.5, "formation_energy_eV_per_atom": -0.131, "structure_is_from": "the Materials Project"}, {"formula": "MgCu2", "space_group": "Fd-3m", "share_of_atoms": 0.5, "formation_energy_eV_per_atom": -0.126, "structure_is_from": "the Materials Project"}], "energy_above_that_mixture_meV_per_atom": 59}, "notes_on_the_results": {"notes": ["No lower state came from starting with parallel spins."]}, "run_times": {"relaxation_and_ground_state": ["The learned potential PET-MAD, first guess at the structure, which DFT may not use (18 atoms): 15 s on 4 vCPUs (Intel Xeon).", "r²SCAN single point, 5 runs (18 atoms): from 12 s (128 k-points, light settings) to 33 s (45 k-points, spin-polarised) on 4 vCPUs, summing to 2.1 min.", "r²SCAN relaxation, 2 runs (18 atoms): 12 s (144 k-points, 5 steps) and 13 s (275 k-points, 6 steps) on 16 vCPUs (AMD EPYC).", "r²SCAN single point with band energies (18 atoms, 144 k-points, bands at 88 k-points): 17 s on 16 vCPUs (AMD EPYC).", "Together these used 20 vCPU-minutes."]}}